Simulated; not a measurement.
{"formula": "Ba2Sr6Ir", "space_group": "Fm-3m", "property": "electric field gradients and quadrupole couplings", "method": {"name": "r²SCAN", "program": "dft", "known_error": "In our tests on 74 crystals, none a known magnet or with a U, 83 quadrupole couplings lay typically 10% from the measured ones, but small ones can be far off, and in four salts with nearly degenerate d orbitals Fe's Mössbauer splittings were mostly 1.6 to 3 times too large."}, "notes": ["The gradients are for atoms at rest. Vzz is the tensor's principal value of largest size. A coupling is the size of eQVzz/h, for the isotope's tabulated quadrupole moment Q (Stone, IAEA, INDC(NDS)-0833, 2021).", "Spin–orbit coupling is left out, which can move the gradients at and beside Ir. In our tests it moved some heavy elements' by next to nothing, and Bi's in Bi₂Se₃ by over half.", "The gradients are those of the magnetic state, whose order, uneven filling of the orbitals or slight distortion can give a site a gradient or an asymmetry that the structure's symmetry forbids. Where it makes a site's atoms differ, the largest is given. An NQR line leaves out the hyperfine field of that order, which would split it."], "caution": "The crystal's structure or ground state is in some doubt; see the notes after the results.", "structure": {"cell": {"a": 12.344}, "sites": [["Ba", "8c", 0.25, 0.25, 0.25], ["Sr", "24e", 0.2378, 0, 0], ["Ir", "4a", 0, 0, 0]], "relaxed_in": "r²SCAN", "starting_structure": "a calculated one from the Alexandria database"}, "values": {"sites": {"Ba": {"Vzz_1e21_V_per_m2": 0.0}, "Sr": {"Vzz_1e21_V_per_m2": -3.86, "asymmetry": 0.0, "Vzz_axis": "along ⟨100⟩ (towards a neighbouring Ir)", "isotope": "87Sr", "quadrupole_coupling_size_MHz": 28.5, "highest_NQR_line_MHz": 4.75}, "Ir": {"Vzz_1e21_V_per_m2": 0.0}}}, "ground_state": {"method": "r²SCAN", "program": "dft", "energy_above_hull_meV_per_atom": 14, "magnetic_order": "ferromagnetic", "kind_of_order_is_decided_in_this_method": false}, "notes_on_the_results": {"notes": ["Among the atoms of Sr, Vzz lies along 3 different directions.", "The remaining notes are on the crystal's structure and ground state.", "The magnetic order is undecided, since the lowest states are too close to rank with confidence. DFT often gives a metal weak moments that the real one lacks, so this one's may not be real."]}, "run_times": {"this_property": ["r²SCAN single point with electric field gradients, 2 runs (9 atoms, spin-polarised): 40 s (432 k-points) and 1.7 min (1,024 k-points) on 16 vCPUs (AMD EPYC)."]}}